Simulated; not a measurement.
{"material": "ZrC on InGaP₂(001)", "family": "semiconductors under one contact", "design": {"semiconductor": "InGaP2", "face": "(001)", "contact": "ZrC"}, "name": "ZrC on InGaP₂(001)", "semiconductor": "InGaP2", "semiconductor_face": "(001)", "contact": "ZrC", "contact_structure": "rock salt", "contact_space_group": "Fm-3m", "spin": "none, so any magnetic order is left out", "terminating_element": null, "segregated_element": null, "method": "Periodic cells of alternating semiconductor and contact, each with two interfaces and its own orientation of the contact, which takes the strain. The learned potential PET-MAD chose each cell's endings and arrangement. Our DFT code then relaxed all but the semiconductor's middle in r²SCAN (PAW, 480 eV). A barrier joins r²SCAN's Fermi level to the bulk's HSE06 band edges through the electrostatic potential in that middle, with spin–orbit coupling in the valence edge. It and the interface energy are means of the cell's two interfaces. The interface energy is against the bulk semiconductor and the strained contact, whose strain energy is the learned potential's, at the chemical potentials given, which are in the middle of any range that is left free, and against the pure element for any added atoms. That with no reservoir has each cell at the potentials that favour it least, of those that the two crystals allow with the difference between the two mixed elements held as given. A relaxation has settled once its forces are under 0.12 eV/Å and the next step promises under 0.03 eV, or once they are under 0.35 eV/Å and two steps have gained under 0.03 eV.", "check_against_measurements": {"summary": "The calculated electron barriers were compared with 84 published values, for cleanly laid metals and a few silicides on 16 semiconductors, and their difference between two semiconductors under one contact was 0.42 eV off (root mean square), or 0.38 eV without two partly finished cases. Diamond, SiC, GaN and ZnO were then set aside, as their barriers had been 0.6 to 1.2 eV off in separate checks of changing the contact, and on the other eleven it was 0.30 eV off, against 0.58 eV for predicting none, with barriers that were 0.16 eV too low on average, and nearly 0.4 eV on ZnS, ZnTe and CdTe. The difference between two contacts on one III–V crystal was worse than predicting none, and so was that between two nitrides or other such compounds on Si or Ge. On Ge, counting a later comparison, six of the seven contacts that were calculated under 0.35 eV measure 0.49 to 0.60. The ordered alloys, InAs, GaSb, AlSb, AlP, BP, BAs, BeTe, CdSe, the polar faces of CdS, compound contacts on any of these but Si and Ge, hole barriers, interface energies and the effect of changing the face are unchecked.", "properties": {"electron barrier": {"bar": "missed, with an error in a change of 0.42 eV, against a bar of 0.40 and 1.50 for predicting no change, once two partly finished cases are counted", "least_change_taken_as_resolved": "0.45 eV"}}, "failed": {"a barrier's change between two contacts on one III–V crystal": "an error in a change of 0.22 eV, against a bar of 0.40 and 0.17 for predicting no change", "a barrier's change between two nitrides or other such compounds on Si or Ge": "an error in a change of 0.36 eV, against a bar of 0.40 and 0.26 for predicting no change"}}, "notes": ["with one cell, the barrier is that of the arrangement found, and another search could give a different one", "every interface is clean and at 0 K; the search lets the outer 3 to 4 Å of each crystal mix, which for a reactive metal can take up most or all of the contact, as that may be only 11 Å thick", "the search is short and can miss the lowest arrangement, and the barriers have no image lowering or band bending", "the k-mesh is shifted to leave out the zone's centre, so states at a band's very edge aren't sampled; a negative barrier means that the Fermi level lies in the band, and its size is rough", "VASP supplied the band edges' small steps from the k-mesh to the true extrema, and the spin–orbit shift", "the two mixed elements' chemical potentials differ as the energies of formation of InP and GaP do, or as nearly as the contact allows", "InGaP₂ is an ordered crystal, which stands for the alloy with equal parts"], "caution": "Some of these results are doubtful; see the notes after them.", "electron_barrier_eV": 0.44, "hole_barrier_eV": 1.3, "hse06_band_gap_eV": 1.73, "interface_energy_J_per_m2": 0.08, "interface_energy_with_no_reservoir_J_per_m2": 1.26, "values_are": "means over the cells", "cells_without_a_result": 0, "barrier_standard_error_eV": 0.14, "barrier_standard_error_is": "from the 0.14 eV by which such a contact's cells usually scatter", "chemical_potentials_against_the_elements_eV": {"In": -0.35, "Ga": -0.64, "P": -0.35, "Zr": -1.07, "C": -1.07}, "cells": [{"contact_face": "(111)", "contact_strains_percent": [1.9, -1.9], "area_angstrom2": 48.0, "formula": "C25Ga12In12P29Zr30", "electron_barrier_eV": 0.44, "hole_barrier_eV": 1.3, "interface_energy_J_per_m2": 0.08, "k_mesh": [6, 4, 1], "largest_force_eV_per_angstrom": 0.061, "relaxation_settled": true, "thickest_mixed_layer_angstrom": 0.0, "contact_atoms": 55, "contact_atoms_over_3.6_angstrom_from_the_semiconductors": 39, "structure_from_the_learned_potential": {"lattice_angstrom": [[4.002, 4.002, 0.0], [-8.004, 4.002, 0.0], [4.731, 0.582, 40.659]], "species": ["Zr", "Zr", "Zr", "Zr", "Zr", "C", "C", "C", "C", "C", "Zr", "Zr", "Zr", "Zr", "Zr", "P", "P", "P", "P", "In", "In", "In", "P", "P", "P", "Ga", "Ga", "Ga", "P", "P", "P", "In", "In", "In", "P", "P", "P", "Ga", "Ga", "Ga", "P", "P", "P", "In", "In", "In", "P", "P", "P", "Ga", "Ga", "Ga", "P", "P", "P", "In", "In", "In", "P", "P", "P", "Ga", "Ga", "Ga", "P", "P", "P", "P", "Zr", "Zr", "Zr", "Zr", "Zr", "C", "C", "C", "C", "C", "Zr", "Zr", "Zr", "Zr", "Zr", "C", "C", "C", "C", "C", "Zr", "Zr", "Zr", "Zr", "Zr", "C", "C", "C", "C", "C", "Zr", "Zr", "Zr", "Zr", "Zr", "C", "C", "C", "C", "C"], "cartesian_positions_angstrom": [[-1.007, 2.234, -16.171], [-3.401, 4.647, -16.161], [-0.218, 5.447, -16.162], [2.198, 3.042, -16.155], [-6.597, 3.845, -16.154], [-1.57, 4.127, -14.734], [1.664, 4.896, -14.729], [-4.74, 3.308, -14.674], [0.876, 1.725, -14.664], [-3.908, 6.52, -14.646], [0.305, 3.599, -13.543], [-2.843, 2.78, -13.535], [-0.45, 0.354, -13.498], [-5.246, 5.126, -13.489], [-2.104, 5.969, -13.427], [-3.606, 4.278, -11.567], [-6.669, 3.992, -11.54], [1.862, 3.952, -11.476], [-1.387, 3.988, -11.419], [-6.008, 5.946, -9.915], [-2.017, 6.12, -9.894], [-1.914, 1.917, -9.859], [-3.982, 2.048, -8.376], [-4.015, 5.994, -8.331], [0.041, 1.981, -8.287], [-3.987, 4.011, -7.015], [-0.001, -0.018, -6.998], [-0.0, 4.028, -7.045], [-5.992, 3.994, -5.717], [1.992, 4.005, -5.723], [-1.989, 4.006, -5.725], [-2.001, 6.003, -4.164], [2.001, 2.001, -4.164], [-2.001, 2.001, -4.164], [-4.002, 2.001, -2.616], [-4.002, 6.003, -2.616], [0.0, 2.001, -2.616], [-4.002, 4.002, -1.308], [0.0, 0.0, -1.308], [0.0, 4.002, -1.308], [-6.003, 4.002, 0.0], [2.001, 4.002, 0.0], [-2.001, 4.002, 0.0], [-2.001, 6.003, 1.549], [2.001, 2.001, 1.549], [-2.001, 2.001, 1.549], [-4.002, 2.001, 3.098], [-4.002, 6.003, 3.098], [0.0, 2.001, 3.098], [-4.002, 4.002, 4.406], [0.0, 0.0, 4.406], [0.0, 4.002, 4.406], [-6.004, 3.993, 5.711], [2.0, 3.969, 5.72], [-1.998, 4.03, 5.719], [-2.003, 2.001, 7.203], [1.944, 1.961, 7.28], [-1.953, 6.033, 7.288], [-4.011, 5.984, 8.771], [-0.079, 2.044, 8.848], [0.078, 5.96, 8.85], [3.643, 3.988, 9.972], [-3.645, 3.999, 10.015], [0.004, 4.008, 10.279], [1.903, 3.766, 11.639], [-1.889, 4.244, 11.674], [-7.072, 4.029, 11.849], [-4.975, 3.868, 11.878], [0.018, 3.928, 13.68], [-2.336, 6.308, 13.696], [-5.637, 5.569, 13.712], [-3.201, 3.176, 13.748], [-0.762, 0.71, 13.774], [-0.501, 5.754, 14.873], [-1.3, 2.598, 14.88], [-3.727, 4.995, 14.897], [1.88, 3.421, 14.964], [-6.894, 4.192, 14.983], [1.36, 5.264, 16.378], [-4.232, 6.866, 16.381], [-5.055, 3.672, 16.383], [-1.84, 4.46, 16.386], [0.567, 2.066, 16.392], [-0.784, 0.722, 17.707], [-5.581, 5.518, 17.707], [-3.18, 3.123, 17.697], [0.013, 3.927, 17.697], [-2.377, 6.315, 17.699], [-0.516, 5.789, 19.08], [-1.317, 2.585, 19.082], [-6.922, 4.184, 19.085], [-3.719, 4.985, 19.083], [1.886, 3.385, 19.082], [1.344, 5.245, 20.442], [0.544, 2.043, 20.443], [-5.06, 3.644, 20.444], [-1.858, 4.445, 20.443], [-4.26, 6.846, 20.443], [-2.398, 6.306, 21.8], [-3.198, 3.106, 21.8], [-0.797, 0.704, 21.797], [-5.602, 5.506, 21.798], [0.004, 3.907, 21.797], [-0.536, 5.767, 23.188], [-1.34, 2.572, 23.184], [-6.934, 4.164, 23.184], [-3.73, 4.966, 23.19], [1.866, 3.368, 23.18]]}, "structure_relaxed_in_r2scan": {"lattice_angstrom": [[4.002, 4.002, 0.0], [-8.004, 4.002, 0.0], [4.75, 0.589, 40.595]], "species": ["Zr", "Zr", "Zr", "Zr", "Zr", "C", "C", "C", "C", "C", "Zr", "Zr", "Zr", "Zr", "Zr", "P", "P", "P", "P", "In", "In", "In", "P", "P", "P", "Ga", "Ga", "Ga", "P", "P", "P", "In", "In", "In", "P", "P", "P", "Ga", "Ga", "Ga", "P", "P", "P", "In", "In", "In", "P", "P", "P", "Ga", "Ga", "Ga", "P", "P", "P", "In", "In", "In", "P", "P", "P", "Ga", "Ga", "Ga", "P", "P", "P", "P", "Zr", "Zr", "Zr", "Zr", "Zr", "C", "C", "C", "C", "C", "Zr", "Zr", "Zr", "Zr", "Zr", "C", "C", "C", "C", "C", "Zr", "Zr", "Zr", "Zr", "Zr", "C", "C", "C", "C", "C", "Zr", "Zr", "Zr", "Zr", "Zr", "C", "C", "C", "C", "C"], "cartesian_positions_angstrom": [[-1.016, 2.251, -16.162], [-3.407, 4.65, -16.157], [-0.222, 5.458, -16.145], [2.186, 3.05, -16.157], [-6.608, 3.842, -16.145], [-1.586, 4.122, -14.715], [1.645, 4.904, -14.693], [-4.742, 3.322, -14.664], [0.87, 1.735, -14.66], [-3.914, 6.546, -14.62], [0.31, 3.598, -13.537], [-2.857, 2.8, -13.52], [-0.456, 0.368, -13.485], [-5.265, 5.131, -13.494], [-2.108, 5.964, -13.402], [-3.638, 4.298, -11.544], [-6.689, 3.994, -11.537], [1.86, 3.921, -11.465], [-1.37, 3.989, -11.448], [-5.984, 5.918, -9.92], [-2.005, 6.101, -9.92], [-1.906, 1.931, -9.894], [-3.97, 2.041, -8.388], [-3.992, 5.992, -8.33], [0.048, 1.972, -8.301], [-3.982, 4.003, -7.025], [0.001, -0.021, -7.005], [0.005, 4.021, -7.061], [-5.989, 3.996, -5.714], [1.992, 4.005, -5.718], [-1.983, 4.005, -5.723], [-2.001, 6.003, -4.164], [2.001, 2.001, -4.164], [-2.001, 2.001, -4.164], [-4.002, 2.001, -2.616], [-4.002, 6.003, -2.616], [0.0, 2.001, -2.616], [-4.002, 4.002, -1.308], [0.0, 0.0, -1.308], [0.0, 4.002, -1.308], [-6.003, 4.002, 0.0], [2.001, 4.002, 0.0], [-2.001, 4.002, 0.0], [-2.001, 6.003, 1.549], [2.001, 2.001, 1.549], [-2.001, 2.001, 1.549], [-4.002, 2.001, 3.098], [-4.002, 6.003, 3.098], [0.0, 2.001, 3.098], [-4.002, 4.002, 4.406], [0.0, 0.0, 4.406], [0.0, 4.002, 4.406], [-6.005, 3.994, 5.706], [2.002, 3.97, 5.716], [-2.002, 4.026, 5.716], [-2.004, 1.997, 7.216], [1.944, 1.959, 7.287], [-1.956, 6.03, 7.294], [-4.012, 5.985, 8.779], [-0.078, 2.037, 8.849], [0.071, 5.959, 8.85], [3.644, 3.984, 9.999], [-3.649, 3.997, 10.044], [0.006, 4.003, 10.288], [1.889, 3.77, 11.646], [-1.873, 4.225, 11.688], [-7.081, 4.054, 11.877], [-4.982, 3.816, 11.897], [0.027, 3.92, 13.7], [-2.328, 6.308, 13.717], [-5.635, 5.554, 13.731], [-3.196, 3.186, 13.776], [-0.767, 0.718, 13.797], [-0.501, 5.756, 14.882], [-1.294, 2.599, 14.908], [-3.73, 4.987, 14.905], [1.88, 3.426, 14.955], [-6.897, 4.202, 14.984], [1.36, 5.263, 16.406], [-4.236, 6.868, 16.397], [-5.056, 3.677, 16.417], [-1.836, 4.464, 16.408], [0.565, 2.059, 16.408], [-0.783, 0.725, 17.706], [-5.581, 5.523, 17.698], [-3.183, 3.126, 17.689], [0.014, 3.929, 17.69], [-2.378, 6.323, 17.692], [-0.516, 5.791, 19.082], [-1.315, 2.586, 19.079], [-6.922, 4.191, 19.085], [-3.718, 4.991, 19.083], [1.89, 3.389, 19.082], [1.346, 5.254, 20.427], [0.548, 2.05, 20.427], [-5.053, 3.65, 20.428], [-1.854, 4.452, 20.429], [-4.254, 6.855, 20.427], [-2.391, 6.315, 21.769], [-3.192, 3.113, 21.766], [-0.79, 0.712, 21.766], [-5.598, 5.516, 21.767], [0.009, 3.917, 21.766], [-0.523, 5.78, 23.163], [-1.33, 2.578, 23.161], [-6.924, 4.177, 23.152], [-3.72, 4.98, 23.166], [1.874, 3.377, 23.153]]}}], "notes_on_the_results": {"notes": ["in cell 1 the two interfaces together are rich in the semiconductor's anions, as the search could choose among a face's endings and add atoms; a real contact with fewer to draw on could have another barrier", "the search could add or remove atoms at the chemical potentials given, as if from a reservoir, and the interface energy includes what that gained; had the two crystals been their only source, with pure elements left over or the alloy's proportions shifted, the same cells would give 1.26 J/m², or less if those elements reacted in turn", "along (001) this ordered alloy is a stack of pure planes, and the search tried only three of each face's four endings, so which parent compound's layer meets the contact, and a surplus of up to a plane, may come from that limit or from only a slight preference"]}, "run_times": ["structure search with the learned potential PET-MAD, 3 runs (108 to 173 atoms): 439 to 1,063 s each on 16 vCPUs (AMD EPYC).", "r²SCAN relaxation in our DFT code (108 atoms): 232 s on 16 vCPUs (Intel Xeon).", "r²SCAN single point in our DFT code (108 atoms): 234 s on 16 vCPUs (AMD EPYC)."]}